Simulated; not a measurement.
{"formula": "KLiRu2O8", "space_group": "C2/m", "property": "a calculation that gave no result", "of": {"calculation": "magnetocrystalline anisotropy", "settings": {"functional": "r2SCAN", "self-consistent": false}}, "method": {"name": "magnetocrystalline anisotropy, for the crystal as relaxed in r²SCAN", "program": "dft"}, "notes": ["The remaining notes are on the crystal's structure and ground state.", "Without a U, r²SCAN can turn an insulating oxide or halide with moments into a metal.", "r²SCAN can give a metal moments that are too large, or that the real one lacks, and can choose the wrong order."], "caution": "The crystal's structure or ground state is in some doubt; see the notes after the results.", "structure": {"cell": {"a": 8.445, "b": 5.829, "c": 7.689, "beta": 96.92}, "sites": [["K", "2a", 0, 0, 0], ["Li", "2c", 0, 0, 0.5], ["Ru", "4i", 0.3865, 0, 0.7116], ["O", "4i", 0.2415, 0, 0.5357], ["O", "4i", 0.3153, 0, 0.9123], ["O", "8j", -0.0006, 0.2556, 0.3023]], "relaxed_in": "r²SCAN", "starting_structure": "a calculated one from the Alexandria database"}, "ground_state": {"method": "r²SCAN", "program": "dft", "energy_above_hull_meV_per_atom": 52, "magnetic_order": "ferromagnetic", "kind_of_order_is_decided_in_this_method": false}, "notes_on_the_results": {"notes": ["The anisotropy is not settled, since the spins' response to spin–orbit coupling could not be solved.", "The remaining notes are on the crystal's structure and ground state.", "The magnetic order is undecided, since the lowest states are too close to rank with confidence.", "The ground state leaves out spin–orbit coupling, which is strong on Ru, and can change or remove the moments, and with them the order and any gap."]}, "run_times": {"this_calculation": ["r²SCAN single point with force-theorem magnetic anisotropy, stopped by an error (12 atoms, 243 k-points, spin-polarised): 58 s on 16 vCPUs (Intel Xeon)."]}}